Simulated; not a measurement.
{"material": "amorphous SiO₂/largely crystalline HfO₂ with an oxide layer of 75% Ga and 25% Tl", "family": "dipole layers between amorphous silica and largely crystalline hafnia", "design": {"dopant": "Tl", "codopant": "Ga", "share": 75}, "added_cations_1e14_per_cm2": {"Ga": 5.44, "Tl": 1.81}, "method": "Learned potentials made this structure. NEP89 quenched the two films, and PET-MAD relaxed them, and then, with every mass set to 25 u, melted the middle of the stack at 5000 K, held it at 3200 K for 4.5 ps, cooled it to 1400 K in 9 ps and then to 100 K, and relaxed it. r²SCAN at 500 eV (PAW, Γ point, dipole correction) then relaxed it for up to 12 steps, towards 0.12 eV/Å. Atoms tagged 0 stayed where the potentials put them, and those tagged 2 moved as one body. The undoped stacks' and crystalline oxides' values were calculated beforehand in the DFT code, with the same PAW files. A threshold shift is the vacuum step of a blank, which is the same stack with a layer of HfO₂, less this stack's.", "check_against_measurements": "This method missed its check: for six elements, differences between mean shifts were 0.32 V off, where 0.25 was allowed and predicting no change gives 0.44. That supports a large change's direction, and not its size. The other quantities are unchecked. No measured shift was compared for Ga. No measured shift was compared for Tl.", "limits": "There is no silicon channel, gate metal or fixed charge, and the layer was put at the interface by hand. The potentials have no explicit long-range electrostatics. PET-MAD's energies favour large dipoles more than r²SCAN's do, so it probably exaggerates differences between layers. The slab's free faces can set its gap. The melt's height is fixed by an assumed volume for each oxide, which the added thickness mostly repeats.", "note": "This is one small glass. Its step scatters from glass to glass by 0.6 to 1.2 V, depending on the layer, so only the mean of many is a prediction. A state's shares are as the DFT code divides it among the atoms, and another division would give other shares.", "zero_of_the_shifts": "The blank only adds HfO₂ to HfO₂, which should shift nothing, yet its vacuum step lies 0.26 ± 0.05 V from that of the stack with no layer, for an unknown cause. So the zero of these shifts is unsure by about that much, and those from the blank were mostly more negative than the measured ones.", "threshold_shift_of_all_cells_V": {"mean": -0.435, "standard_error": 0.077, "cells": 125, "mean_from_the_stack_with_no_layer": -0.174}, "r2SCAN": {"vacuum_step_hafnia_less_silica_eV": -1.048, "slab_gap_eV": 3.876, "highest_filled_state_shares": {"O": 0.93, "Si": 0.0, "Hf": 0.05, "Ga": 0.01, "Tl": 0.01}, "lowest_empty_state_shares": {"O": 0.53, "Si": 0.04, "Hf": 0.12, "Ga": 0.26, "Tl": 0.04}, "threshold_shift_V": -0.612, "largest_force_left_eV_per_angstrom": 0.127, "dopants": {"Ga": {"effective_coordination_number": 3.84, "oxygen_bond_angstrom": 1.847, "share_of_its_oxygens_on_Si": 0.55, "share_of_its_oxygens_on_Hf": 0.5}, "Tl": {"effective_coordination_number": 5.41, "oxygen_bond_angstrom": 2.901, "share_of_its_oxygens_on_Si": 0.67, "share_of_its_oxygens_on_Hf": 0.25}}, "Si_O_Si_bridges": 42, "oxygens_on_one_Si": 12, "O_O_bonds": 0}, "structure_from_the_learned_potentials": {"cell_angstrom": [10.5, 10.5, 29.0], "elements": "O O O O O O Si O O O O Si O Si O O O O O O Si Si O O O Si O O Si Si O O Si O O O Si Si O O O Si O Si O Si O O O O O Si Si Si O O Si Si O Si O Si O Si O O O Si O O O Si O Hf Hf O O Hf O Hf Hf O O Hf O O Hf O O O O O Hf Hf Hf O O O O O O Hf O Hf O O O Hf O Hf O Hf Hf Hf O O Hf O O O O O O Hf O O O O O O O O Hf O O O Hf Hf O O Hf Hf O O Ga O O Ga O Ga O Tl O Ga O O Ga O O Ga Tl O", "tags": "011100101001001010101011100101000010110010110100011001110010010011011101122211221122222221111111222122221222111221111121211112221121122121222111111111111111111111", "positions_angstrom": [[5.513, 0.102, 5.684], [9.918, 0.81, 10.154], [10.297, 6.207, 12.428], [5.842, 7.578, 10.85], [1.048, 9.253, 6.448], [4.401, 6.578, 8.572], [4.384, 3.284, 9.876], [0.268, 1.223, 5.643], [8.62, 9.871, 13.535], [9.171, 1.807, 7.629], [7.974, 6.078, 5.515], [4.814, 0.006, 15.667], [6.774, 4.021, 6.493], [9.333, 6.546, 8.257], [7.37, 1.446, 12.315], [2.059, 8.61, 8.761], [5.479, 10.058, 12.203], [5.366, 3.629, 8.575], [9.56, 6.573, 9.875], [2.837, 3.448, 9.135], [4.898, 7.835, 9.527], [8.251, 4.642, 6.293], [4.265, 4.314, 11.14], [6.723, 7.865, 13.246], [2.466, 5.02, 12.96], [6.03, 10.327, 8.698], [4.247, 4.987, 6.53], [6.694, 0.182, 10.095], [10.263, 1.562, 8.782], [2.142, 8.833, 10.348], [8.074, 7.434, 7.702], [4.642, 2.486, 6.276], [9.298, 1.867, 6.009], [9.106, 3.44, 5.571], [10.15, 1.156, 12.682], [2.879, 0.58, 6.183], [6.097, 0.878, 11.428], [0.326, 6.328, 10.9], [4.71, 0.629, 8.158], [7.489, 8.835, 5.588], [1.451, 2.321, 11.168], [4.408, 0.924, 6.567], [1.358, 7.58, 10.988], [0.549, 0.96, 11.337], [7.22, 0.104, 7.645], [3.918, 4.344, 12.767], [5.75, 8.758, 8.461], [9.016, 5.047, 7.683], [2.831, 7.26, 6.627], [5.152, 5.18, 13.429], [1.563, 10.168, 11.114], [1.318, 0.357, 6.563], [1.547, 7.996, 7.354], [1.45, 3.499, 10.004], [4.962, 7.063, 15.499], [1.15, 5.01, 10.467], [7.268, 7.373, 6.268], [4.265, 6.544, 6.95], [6.046, 0.832, 14.981], [5.257, 3.793, 6.962], [1.049, 0.831, 8.1], [3.84, 7.822, 14.53], [5.643, 7.14, 6.308], [7.098, 10.354, 6.033], [5.044, 1.975, 10.745], [3.768, 8.699, 10.387], [0.276, 7.023, 7.636], [8.608, 0.961, 13.336], [5.739, 9.541, 16.598], [0.2, 3.092, 9.09], [8.124, 0.929, 5.371], [5.545, 8.41, 12.261], [9.226, 1.96, 19.439], [0.374, 1.875, 23.198], [0.375, 7.13, 23.196], [5.628, 3.028, 23.62], [9.036, 9.917, 19.858], [3.651, 6.106, 19.602], [9.129, 8.28, 23.621], [9.126, 9.715, 22.093], [0.197, 0.704, 19.546], [6.934, 2.201, 17.724], [2.12, 8.278, 23.623], [7.374, 7.131, 23.202], [7.374, 0.626, 21.612], [3.874, 0.626, 21.61], [2.125, 4.464, 22.1], [5.625, 8.279, 23.629], [9.125, 5.837, 23.57], [5.218, 7.287, 19.525], [4.264, 2.425, 18.707], [2.09, 9.957, 20.041], [5.343, 7.848, 17.559], [1.99, 8.625, 18.444], [7.605, 0.795, 19.253], [0.379, 9.839, 17.975], [7.378, 3.352, 21.805], [3.875, 5.877, 21.615], [0.378, 5.868, 21.617], [1.815, 1.613, 18.762], [0.376, 3.343, 21.808], [3.874, 7.128, 23.201], [5.622, 0.588, 23.567], [2.124, 9.713, 22.091], [7.676, 5.526, 14.807], [0.375, 8.592, 21.798], [2.128, 5.835, 23.571], [5.626, 4.468, 22.096], [3.745, 9.574, 18.127], [3.85, 0.584, 19.439], [9.299, 7.438, 19.7], [5.624, 9.716, 22.097], [9.129, 4.466, 22.099], [7.444, 6.22, 19.367], [3.229, 7.174, 17.536], [9.01, 4.832, 20.006], [2.387, 3.422, 18.277], [5.722, 0.034, 19.823], [2.123, 3.025, 23.628], [5.866, 4.659, 19.891], [3.875, 3.351, 21.811], [8.22, 10.479, 17.423], [3.824, 4.849, 18.042], [1.833, 5.903, 16.544], [0.62, 7.337, 17.512], [9.124, 0.585, 23.565], [3.876, 8.599, 21.812], [0.374, 0.619, 21.613], [6.307, 5.779, 17.559], [0.865, 4.754, 17.883], [7.374, 5.878, 21.617], [3.848, 2.887, 13.494], [9.141, 8.535, 17.945], [9.125, 3.027, 23.625], [5.623, 5.837, 23.569], [3.74, 1.186, 16.072], [7.375, 1.882, 23.194], [0.078, 5.924, 19.419], [7.374, 8.6, 21.81], [2.124, 0.583, 23.564], [3.874, 1.878, 23.196], [5.667, 3.826, 18.025], [2.167, 4.499, 20.016], [8.771, 7.982, 15.842], [8.98, 6.045, 15.939], [4.174, 7.85, 12.95], [0.229, 5.701, 15.243], [7.875, 8.546, 14.41], [8.628, 1.697, 14.792], [5.889, 5.404, 15.122], [8.93, 6.056, 17.762], [7.457, 5.238, 12.17], [1.937, 7.161, 19.819], [1.138, 5.988, 13.639], [7.226, 8.081, 18.343], [3.795, 9.401, 14.951], [3.876, 2.875, 15.302], [2.452, 3.791, 16.162], [2.38, 7.09, 14.772], [7.448, 1.188, 16.164], [1.002, 0.726, 15.46], [5.339, 3.833, 15.958]]}, "structure_after_r2SCAN": {"cell_angstrom": [10.5, 10.5, 29.0], "elements": "O O O O O O Si O O O O Si O Si O O O O O O Si Si O O O Si O O Si Si O O Si O O O Si Si O O O Si O Si O Si O O O O O Si Si Si O O Si Si O Si O Si O Si O O O Si O O O Si O Hf Hf O O Hf O Hf Hf O O Hf O O Hf O O O O O Hf Hf Hf O O O O O O Hf O Hf O O O Hf O Hf O Hf Hf Hf O O Hf O O O O O O Hf O O O O O O O O Hf O O O Hf Hf O O Hf Hf O O Ga O O Ga O Ga O Tl O Ga O O Ga O O Ga Tl O", "tags": "011100101001001010101011100101000010110010110100011001110010010011011101122211221122222221111111222122221222111221111121211112221121122121222111111111111111111111", "positions_angstrom": [[5.513, 0.102, 5.684], [9.919, 0.814, 10.15], [10.267, 6.173, 12.37], [5.833, 7.534, 10.811], [1.048, 9.253, 6.448], [4.401, 6.578, 8.572], [4.389, 3.274, 9.859], [0.268, 1.223, 5.643], [8.67, 9.752, 13.186], [9.171, 1.807, 7.629], [7.974, 6.078, 5.515], [4.646, -0.096, 15.545], [6.774, 4.021, 6.493], [9.333, 6.546, 8.257], [7.331, 1.423, 12.279], [2.059, 8.61, 8.761], [5.442, 10.0, 12.146], [5.366, 3.629, 8.575], [9.53, 6.609, 9.864], [2.837, 3.448, 9.135], [4.89, 7.833, 9.512], [8.251, 4.642, 6.293], [4.394, 4.349, 11.084], [6.683, 7.777, 13.186], [2.431, 4.903, 12.732], [6.03, 10.327, 8.698], [4.247, 4.987, 6.53], [6.693, 0.182, 10.088], [10.263, 1.562, 8.782], [2.136, 8.846, 10.347], [8.074, 7.434, 7.702], [4.642, 2.486, 6.276], [9.298, 1.867, 6.009], [9.106, 3.44, 5.571], [10.133, 1.202, 12.66], [2.879, 0.58, 6.183], [6.049, 0.848, 11.412], [0.306, 6.352, 10.858], [4.71, 0.629, 8.158], [7.489, 8.835, 5.588], [1.43, 2.355, 11.149], [4.408, 0.924, 6.567], [1.329, 7.608, 10.986], [0.553, 0.983, 11.329], [7.22, 0.104, 7.645], [3.925, 4.304, 12.677], [5.75, 8.758, 8.461], [9.016, 5.047, 7.683], [2.831, 7.26, 6.627], [5.022, 5.148, 13.524], [1.573, 10.194, 11.106], [1.318, 0.357, 6.563], [1.547, 7.996, 7.354], [1.437, 3.524, 9.978], [5.005, 6.956, 15.542], [1.131, 5.06, 10.354], [7.268, 7.373, 6.268], [4.265, 6.544, 6.95], [5.927, 0.502, 14.74], [5.257, 3.793, 6.962], [1.049, 0.831, 8.1], [3.868, 7.581, 14.488], [5.643, 7.14, 6.308], [7.098, 10.354, 6.033], [4.998, 1.94, 10.715], [3.763, 8.693, 10.385], [0.276, 7.023, 7.636], [8.586, 0.863, 13.224], [5.482, 9.813, 16.815], [0.195, 3.095, 9.067], [8.124, 0.929, 5.371], [5.517, 8.357, 12.214], [8.838, 1.617, 19.281], [0.024, 1.578, 22.968], [0.025, 6.833, 22.966], [5.277, 2.731, 23.389], [8.712, 9.586, 19.65], [3.49, 5.762, 19.354], [8.779, 7.983, 23.39], [8.776, 9.418, 21.862], [-0.155, 0.395, 19.325], [6.629, 1.834, 17.569], [1.77, 7.98, 23.392], [7.024, 6.834, 22.971], [7.024, 0.329, 21.381], [3.524, 0.329, 21.379], [1.775, 4.167, 21.869], [5.275, 7.982, 23.398], [8.775, 5.54, 23.339], [5.048, 7.001, 19.278], [3.902, 2.109, 18.54], [1.747, 9.705, 19.83], [4.979, 7.994, 17.475], [1.688, 8.278, 18.315], [7.272, 0.412, 19.044], [0.096, 9.492, 17.804], [7.028, 3.055, 21.574], [3.525, 5.58, 21.384], [0.028, 5.572, 21.386], [1.411, 1.31, 18.436], [0.026, 3.046, 21.577], [3.524, 6.831, 22.97], [5.272, 0.291, 23.336], [1.774, 9.416, 21.861], [7.594, 5.246, 14.667], [0.025, 8.296, 21.568], [1.778, 5.538, 23.34], [5.276, 4.171, 21.865], [3.364, 9.336, 17.935], [3.507, 0.308, 19.274], [9.004, 7.142, 19.463], [5.274, 9.419, 21.867], [8.779, 4.169, 21.868], [7.159, 5.948, 19.076], [3.074, 6.93, 17.44], [8.68, 4.55, 19.733], [2.064, 3.111, 18.044], [5.348, -0.389, 19.636], [1.773, 2.728, 23.397], [5.344, 4.387, 19.685], [3.525, 3.054, 21.58], [8.074, 10.175, 17.216], [3.509, 4.559, 17.714], [1.749, 5.606, 16.407], [0.465, 7.023, 17.286], [8.774, 0.288, 23.334], [3.526, 8.302, 21.581], [0.024, 0.322, 21.383], [6.296, 5.164, 17.372], [0.6, 4.474, 17.643], [7.024, 5.581, 21.386], [3.838, 2.788, 13.252], [8.911, 8.209, 17.678], [8.775, 2.73, 23.394], [5.273, 5.54, 23.339], [3.516, 1.044, 15.758], [7.025, 1.585, 22.964], [-0.206, 5.618, 19.188], [7.024, 8.302, 21.58], [1.774, 0.286, 23.333], [3.524, 1.581, 22.965], [5.376, 3.429, 17.835], [1.896, 4.163, 19.773], [8.819, 7.765, 15.548], [8.96, 5.805, 15.688], [4.165, 7.76, 12.911], [0.191, 5.462, 15.043], [8.02, 8.423, 14.119], [8.523, 1.408, 14.755], [5.866, 5.183, 15.255], [8.768, 5.905, 17.493], [7.32, 5.116, 12.14], [1.695, 6.804, 19.648], [1.139, 5.822, 13.509], [6.946, 7.775, 17.936], [3.748, 9.119, 15.018], [3.636, 2.729, 15.037], [2.163, 3.499, 15.9], [2.437, 6.79, 14.693], [7.246, 0.855, 16.016], [0.732, 0.6, 15.486], [5.127, 3.533, 15.795]]}, "run_times": ["melt and quench of 2 cells with the learned potential PET-MAD, 64 runs (162 atoms): 3,101 to 7,456 s each on 4 vCPUs (AMD EPYC, Intel Xeon).", "r²SCAN relaxation, 126 runs (162 atoms): 112 to 1,014 s each on 16 vCPUs (AMD EPYC, Intel Xeon).", "HSE06 single point, 4 runs (162 atoms): 435 to 557 s each on 16 vCPUs (AMD EPYC)."]}